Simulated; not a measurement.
{"formula": "Al2SnSe4", "space_group": "I4/m", "property": "Mössbauer parameters", "of": {"nucleus": "119Sn"}, "method": {"name": "r²SCAN+rVV10", "program": "dft", "known_error": "In our tests its isomer shifts missed 27 measured ones by 0.12 mm/s on average, and its splittings were typically a quarter off, and too large for tin(II)."}, "notes": ["The parameters are for atoms at rest. Velocities are for the γ ray of 23.87 keV. The splitting has the sign of eQVzz, for the excited level's tabulated quadrupole moment Q of −132 mb (Stone, IAEA, INDC(NDS)-0833, 2021).", "The isomer shift is against CaSnO₃ or SnO₂, from the density at the nucleus by a straight line that is fitted to the measured shifts of 27 sites. How well it ranks similar crystals hasn't been tested.", "Spin–orbit coupling is left out, which can move the gradients at and beside Sn. In our tests it moved some heavy elements' by next to nothing, and Bi's in Bi₂Se₃ by over half."], "caution": "The crystal's structure or ground state is in some doubt; see the notes after the results.", "structure": {"cell": {"a": 7.735, "c": 6.154}, "sites": [["Al", "4d", 0, 0.5, 0.25], ["Sn", "2a", 0, 0, 0], ["Se", "8h", 0.1808, 0.3454, 0]], "relaxed_in": "r²SCAN+rVV10", "starting_structure": "a calculated one from the Alexandria database"}, "values": {"sites": {"Sn": {"isomer_shift_mm_per_s": 3.98, "quadrupole_splitting_mm_per_s": -2.56, "Vzz_1e21_V_per_m2": 30.9, "asymmetry": 0, "Vzz_axis": "along c"}}}, "ground_state": {"method": "r²SCAN+rVV10", "program": "dft", "energy_above_hull_meV_per_atom": 97, "magnetic_order": "none"}, "notes_on_the_results": {"notes": ["By Löwdin's projections, Sn's valence shell holds 1.96 s and 1.39 p electrons, of which the p orbital along the axis of Vzz holds 0.22 electrons, and the two across it 0.59 each on average. These counts move charge from anions to cations, so they compare only between sites with like neighbours, and to about 0.03 electron. In our tests such counts followed large changes of a gradient, but not always those of about 10%. In a few test crystals an s electron was worth about +3.6 mm/s of shift, and a p electron −0.4.", "The remaining notes are on the crystal's structure and ground state.", "Another structure of this formula, one built by analogy with a form of PbAl₂Se₄, in space group Cccm, lies 69 meV per atom below the crystal.", "At its size, the gap in r²SCAN+rVV10 is typically 20 to 40% too narrow, by our tests, and can be under half the real one."]}, "run_times": {"this_property": ["r²SCAN+rVV10 single point with electric field gradients (7 atoms, 192 k-points): 9 s on 4 vCPUs (AMD EPYC).", "r²SCAN+rVV10 single point (7 atoms, 192 k-points): 11 s on 4 vCPUs (AMD EPYC).", "Together these used 80 vCPU-seconds."]}}